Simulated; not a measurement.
{"formula": "Hf4RhZn3", "space_group": "P4/mmm", "property": "relaxed structure and formation energy", "method": {"name": "r²SCAN", "program": "dft", "known_error": "On alloys and other crystals with few anions or none in our tests, it missed measured formation enthalpies by 0.05 eV per atom and volumes by 1.5% on average. Its competing phases and elements may have used any of our builds. Put on one zero, their energies agreed within 0.13 meV per atom in nine of ten, but about one magnetic run in fifty ended in another state."}, "notes": ["A learned potential took the relaxation's first steps, and DFT finished it. No distortion of lower symmetry was looked for, except any that an order of spins or orbitals brings, so the crystal may be unstable against one.", "The values with spin–orbit coupling rest on a further run, with no atom moved. All the others leave it out.", "The hull is built from a list of measured and predicted phases of these elements, in the same method. Most of those were relaxed by a learned potential and then loosely by DFT, which in a few left the potential's cell as it was.", "In our tests the cohesive energies of 22 transition metals missed by 0.4 eV per atom on average, and a compound carries its elements' errors in proportion.", "The states at the Fermi level are averaged over about 0.1 eV.", "A label such as Hf1 counts that element's sites, in the structure's order.", "The formation energy is relative to hcp Hf, fcc Rh and hcp Zn.", "Our list of phases has no other structure of this formula, so none was compared."], "structure": {"cell": {"a": 3.297, "c": 12.907}, "sites": [["Hf", "2g", 0, 0, 0.1218], ["Hf", "2g", 0, 0, 0.3742], ["Rh", "1c", 0.5, 0.5, 0], ["Zn", "1d", 0.5, 0.5, 0.5], ["Zn", "2h", 0.5, 0.5, 0.2488]], "relaxed_in": "r²SCAN", "before_relaxation": {"source": "a calculated one from the Alexandria database", "space_group": "P4/mmm", "cell": {"a": 3.319, "c": 12.98}, "sites": [["Hf", "2g", 0, 0, 0.1216], ["Hf", "2g", 0, 0, 0.3739], ["Rh", "1c", 0.5, 0.5, 0], ["Zn", "1d", 0.5, 0.5, 0.5], ["Zn", "2h", 0.5, 0.5, 0.2488]]}}, "values": {"formation_energy_eV_per_atom": -0.393, "energy_above_hull_meV_per_atom": 28, "cohesive_energy_eV_per_atom": 4.81, "band_gap_eV": 0.0, "states_at_fermi_level_per_eV_per_atom": 0.38, "unenhanced_sommerfeld_coefficient_mJ_per_K2_per_mol_of_atoms": 0.9, "density_g_per_cm3": 11.99, "volume_Å3_per_atom": 17.54, "magnetic_order": "none", "formation_energy_with_spin_orbit_eV_per_atom": -0.396, "band_gap_with_spin_orbit_eV": 0.0, "states_at_fermi_level_with_spin_orbit_per_eV_per_atom": 0.38, "dimensions_of_bonding": 3, "is_polar": false, "nearest_neighbours_Å": {"Hf–Rh": 2.81, "Hf–Zn": 2.84}, "neighbours": {"Hf1": "4 Rh at 2.81 Å, 4 Zn at 2.85 Å and 6 Hf (1 at 3.14, 1 at 3.26 and 4 at 3.30 Å)", "Hf2": "8 Zn at 2.84 Å and 6 Hf (1 at 3.25, 1 at 3.26 and 4 at 3.30 Å)", "Rh": "8 Hf at 2.81 Å, 2 Zn at 3.21 Å and 4 Rh at 3.30 Å", "Zn1": "8 Hf at 2.84 Å and 6 Zn (2 at 3.24 and 4 at 3.30 Å)", "Zn2": "8 Hf (4 at 2.84 and 4 at 2.85 Å), 1 Rh at 3.21 Å and 5 Zn (1 at 3.24 and 4 at 3.30 Å)"}, "lowest_mixture_of_other_formulas": [{"formula": "Hf6Zn7", "space_group": "R-3m", "share_of_atoms": 0.609, "formation_energy_eV_per_atom": -0.256, "structure_is_from": "OQMD"}, {"formula": "HfRh", "space_group": "Cmcm", "share_of_atoms": 0.25, "formation_energy_eV_per_atom": -0.946, "structure_is_by_analogy": true}, {"formula": "Hf2Zn", "space_group": "I4/mmm", "share_of_atoms": 0.141, "formation_energy_eV_per_atom": -0.202, "structure_is_from": "the Materials Project"}], "energy_above_that_mixture_meV_per_atom": 28}, "notes_on_the_results": {"notes": ["No lower state came from starting with parallel or opposed spins."]}, "run_times": {"relaxation_and_ground_state": ["The learned potential PET-MAD, first guess at the structure, which DFT may not use (8 atoms): 14 s on 4 vCPUs (AMD EPYC).", "r²SCAN single point, 9 runs: from 9 s (8 atoms, 256 k-points, light settings) to 33 s (16 atoms, 128 k-points, spin-polarised, light settings) on 4 vCPUs (AMD EPYC), summing to 3.2 min.", "r²SCAN single point (16 atoms, 128 k-points, spin-polarised, light settings): 15 s on 16 vCPUs (AMD EPYC).", "r²SCAN relaxation (8 atoms, 256 k-points, 4 steps): 20 s on 4 vCPUs (AMD EPYC).", "r²SCAN relaxation (8 atoms, 676 k-points, 4 steps): 13 s on 16 vCPUs (AMD EPYC).", "r²SCAN single point with band energies (8 atoms, 288 k-points, bands at 169 k-points): 26 s on 4 vCPUs (AMD EPYC).", "r²SCAN single point with density of states (8 atoms, 243 k-points, 1,944-point k-mesh for the density of states): 19 s on 4 vCPUs (AMD EPYC).", "r²SCAN+SOC single point with density of states (8 atoms, 243 k-points, 1,944-point k-mesh for the density of states): 29 s on 16 vCPUs (AMD EPYC).", "Together these used 33 vCPU-minutes."]}}